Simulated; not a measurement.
{"formula": "AgFeCr4Se8", "space_group": "F-43m", "property": "lattice thermal conductivity", "of": {"temperature_K": 300}, "method": {"name": "the phonons' Boltzmann equation with three-phonon, four-phonon and isotope scattering but none by spins, and wave-like tunnelling between branches, on forces from r²SCAN", "program": "The DFT code, phono3py 4.13 and FourPhonon 1.3, with our own scripts for the force constants", "known_error": "In our test of r²SCAN near 300 K on 44 crystals that are bonded in three dimensions, it lay typically 13% above single crystals' measured values and 50% above polycrystals', and one in ten was off by a factor of 2. None of those was a metal or a magnet, or held hydrogen."}, "notes": ["The crystal is taken as perfectly ordered, and any mixing of its elements on one kind of site, as in a solid solution, would usually lower the conductivity, and greatly if their masses differ widely.", "The conductivity is a mean over directions, for the perfect lattice as it is at 0 K, whether or not that survives to this temperature.", "The force constants were fitted to the forces in 56 randomly displaced supercells, without the long-range forces of Born charges, for which the crystal's gap in r²SCAN is too narrow.", "The forces are those of the ferrimagnetic state that was calculated, at 0 K. Heat that the spins carry is left out, and so is their scattering of phonons. That scattering would lower the lattice's part, above all where the spins are disordered. In our test at 300 K, MnF₂, MnO and MnTe, and NiO and Fe₂O₃ with a U, came out at 0.7 to 1.4 times their measured conductivities, but Cr₂O₃ at 3.4 times.", "The strongest bonds set the cubic forces' share, which says little of a loosely held atom.", "The carriers' medians are weighted by the heat that each mode carries, and that of the free path needn't be the product of the other two. These medians follow whichever modes still carry the heat, so more scattering can raise them.", "Branches are counted from the lowest at each wavevector.", "The phonons' mesh has 729 wavevectors, and a listed mode's share of the heat is that of all its equivalent wavevectors together. The modes nearest Γ also stand for the longer waves that the mesh misses, so their shares, and those of the lowest frequencies, depend on the mesh.", "Tunnelling between branches is in the conductivity, and is left out of the shares of the heat and of the medians.", "An element's sites are numbered in the order in which the structure lists them.", "The heat capacity and the diffusivity too are the vibrations' alone.", "Wavevectors q are in the reciprocal axes of the conventional cell.", "The remaining notes are on the crystal's structure and ground state.", "r²SCAN's large moments can open a gap in a chalcogenide or pnictide of Fe, Co or Ni that is really a metal, as FeSe is, though a real gap may also be over twice as wide.", "r²SCAN can choose the wrong magnetic order, or give one to a crystal that really has none."], "structure": {"cell": {"a": 10.6}, "sites": [["Ag", "4a", 0, 0, 0], ["Fe", "4c", 0.25, 0.25, 0.25], ["Cr", "16e", 0.6268, 0.6268, 0.6268], ["Se", "16e", 0.3826, 0.3826, 0.3826], ["Se", "16e", 0.8614, 0.8614, 0.8614]], "relaxed_in": "r²SCAN", "starting_structure": "a calculated one, made by putting other elements into a structure from the Materials Project or the Crystallography Open Database and relaxing it with the learned potential PET-OMat"}, "values": {"conductivity_W_per_m_K": 5.4, "isotopically_pure_conductivity_W_per_m_K": 5.4, "conductivity_in_100_nm_grains_W_per_m_K": 2.5, "frequency_below_which_heat_is_carried_in_100_nm_grains_cm-1": {"50%": 49, "90%": 124}, "percent_of_heat_by_the_lowest_three_branches_in_100_nm_grains": 69, "lattice_thermal_diffusivity_mm2_per_s": 2.9, "isochoric_heat_capacity_MJ_per_m3_K": 1.83, "heat_carriers": {"median_free_path_nm": 130, "median_speed_km_per_s": 2.1, "median_lifetime_ps": 42, "percent_of_heat_capacity_that_carries_half_the_heat": 0.44}, "frequency_below_which_heat_is_carried_cm-1": {"50%": 30, "90%": 108}, "percent_of_heat_by_frequency_cm-1": {"0 to 20": 18, "20 to 40": 43, "40 to 60": 20, "60 to 80": 6, "80 to 100": 3, "100 to 120": 5, "120 to 140": 4, "over 140": 2}, "percent_of_heat_by_branch": {"1": 24, "2": 31, "3": 29, "4": 1, "5": 1, "6": 1, "7 to 42": 13}, "modes_that_carry_the_most_heat": [{"branch": 3, "at": "q = (1/9, 1/9, 1/9)", "equivalent_wavevectors": 8, "frequency_cm-1": 27, "speed_km_per_s": 4.5, "lifetime_ps": 100, "percent_of_heat": 11.1}, {"branch": 2, "at": "q = (1/9, 1/9, 1/9)", "equivalent_wavevectors": 8, "frequency_cm-1": 13, "speed_km_per_s": 2.1, "lifetime_ps": 220, "percent_of_heat": 5.2}, {"branch": 1, "at": "q = (1/9, 1/9, 1/9)", "equivalent_wavevectors": 8, "frequency_cm-1": 13, "speed_km_per_s": 2.1, "lifetime_ps": 220, "percent_of_heat": 5.2}, {"branch": 2, "at": "q = (2/9, 2/9, 0)", "equivalent_wavevectors": 12, "frequency_cm-1": 23, "speed_km_per_s": 2.3, "lifetime_ps": 130, "percent_of_heat": 4.4}, {"branch": 3, "at": "q = (2/9, 0, 0)", "equivalent_wavevectors": 6, "frequency_cm-1": 30, "speed_km_per_s": 4.2, "lifetime_ps": 66, "percent_of_heat": 4.3}, {"branch": 2, "at": "q = (1/3, 1/9, 1/9)", "equivalent_wavevectors": 24, "frequency_cm-1": 26, "speed_km_per_s": 2.1, "lifetime_ps": 86, "percent_of_heat": 4.2}, {"branch": 3, "at": "q = (1/3, 1/9, 1/9)", "equivalent_wavevectors": 24, "frequency_cm-1": 50, "speed_km_per_s": 3.9, "lifetime_ps": 24, "percent_of_heat": 4.1}, {"branch": 2, "at": "q = (2/9, 0, 0)", "equivalent_wavevectors": 6, "frequency_cm-1": 16, "speed_km_per_s": 2.3, "lifetime_ps": 200, "percent_of_heat": 3.9}], "heat_capacity_weighted_anharmonic_linewidth_percent_of_frequency": 1.0, "cubic_forces_at_classical_thermal_displacements_percent_of_harmonic": 18, "four_phonon_percent_of_heat_carrying_phonons_scattering": 7, "tunnelling_percent_of_conductivity": 3}, "ground_state": {"method": "r²SCAN", "program": "dft", "energy_above_hull_meV_per_atom": 0, "magnetic_order": "ferrimagnetic"}, "notes_on_the_results": {"notes": ["The conductivity would be 8% higher without four-phonon scattering, and unchanged in the relaxation-time approximation.", "Our own correction for the longest sound waves, which phono3py's mesh samples poorly, gives 16% of the conductivity.", "The grains' walls are taken to scatter every phonon. The conductivity in grains includes 0.15 W/(m K) of tunnelling, which was calculated again with the walls' scattering added to the modes' widths.", "By the fitted force constants, the lowest optical mode at Γ is 79 cm⁻¹, with 63% of its kinetic energy on Ag and 30% on Se (18% on Se2 and 12% on Se1); and the lowest mode of the waves that double the cell, at L, is 45 cm⁻¹, moving the atoms mostly across the wavevector, with 58% of its kinetic energy on Se (36% on Se2 and 22% on Se1), 20% on Cr and 20% on Ag. A mode can be low because its atoms are heavy, so these shares needn't show which atom is held most loosely.", "A separate calculation of its harmonic spectrum, by frozen waves, found no imaginary mode at its own wavevectors."]}, "run_times": {"this_property": ["Drawing of randomly displaced supercells: 1 s on 4 vCPUs (AMD EPYC).", "r²SCAN single point, 60 runs (spin-polarised): from 49 s (42 atoms, 24 k-points) to 3.3 min (70 atoms, 30 k-points) on 16 vCPUs, summing to 2.0 h.", "phono3py and FourPhonon, phonon Boltzmann transport with three-phonon scattering and randomly sampled four-phonon processes, after a fit of force constants to given forces (14 atoms, 729 three-phonon q-points): 2.0 min on 16 vCPUs (AMD EPYC).", "Together these used 33 vCPU-hours."]}}